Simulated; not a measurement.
{"formula": "C12H30O24Sm2", "space_group": "P-1", "property": "band gap under pressure", "method": {"name": "r²SCAN+rVV10, from cells of slightly less and more volume with the shape and atoms relaxed, at 0 K", "program": "our DFT code", "known_error": "In our tests of r²SCAN on nine mostly stiff crystals without moments, the gap's dE/d ln V was on average 1.0 eV from the measured one and its dE/dP 7 meV per GPa, though a soft crystal's error per GPa can be many times that; none of those tests used our PAW files with 4f in the core."}, "notes": ["Its molecules, chains or layers are only weakly bound to one another, so the modulus, and any slope per GPa, is rough.", "With 4f held in the core, the band edges are those of the other electrons, and the real crystal may have a 4f level between them.", "The remaining notes are on the crystal's structure and ground state.", "Sm is calculated as trivalent, with its 4f electrons held in the core, so their moment and levels are left out. Its PAW file is pslibrary's, regenerated with an added f projector that was set by agreement with VASP.", "Sm's empty 4f level may really lie below the conduction band, and narrow the gap.", "The gap in r²SCAN+rVV10 is usually too narrow, unless a real 4f level lies inside it."], "caution": "Some of these results are doubtful; see the notes after them.", "values": {"gap_slope_with_pressure_meV_per_GPa": 31.6, "gap_slope_with_log_volume_eV": -0.63, "least_direct_gap_slope_with_log_volume_eV": -0.64, "hydrostatic_bulk_modulus_GPa": 20.0}, "structure": {"cell": {"a": 6.025, "b": 10.432, "c": 10.996, "alpha": 70.43, "beta": 80, "gamma": 89.15}, "sites": [["Sm", "2i", 0.0071, 0.3723, 0.224], ["H", "2i", 0.029, 0.8981, 0.406], ["H", "2i", 0.076, 1.002, 0.2615], ["H", "2i", 0.1866, 0.6097, 0.4983], ["H", "2i", 0.1775, 0.463, 0.6044], ["H", "2i", 0.1843, 0.2235, 0.6505], ["H", "2i", 0.1654, 0.885, 0.032], ["H", "2i", 0.2239, 0.786, 0.319], ["H", "2i", 0.2816, 0.6601, 0.2752], ["H", "2i", 0.2946, 0.34, 0.4374], ["H", "2i", 0.3406, 0.4441, 0.9096], ["H", "2i", 0.3269, 0.0429, 0.4077], ["H", "2i", 0.4227, 0.2965, 0.632], ["H", "2i", 0.4372, 0.289, 0.3306], ["H", "2i", 0.4504, 0.5146, 0.7635], ["H", "2i", 0.4677, 0.0312, 0.0996], ["C", "2i", 0.1881, 0.6715, 0.0491], ["C", "2i", 0.2589, 0.8647, 0.588], ["C", "2i", 0.2813, 0.8149, 0.0035], ["C", "2i", 0.3463, 0.2244, 0.113], ["C", "2i", 0.3981, 0.9834, 0.4923], ["C", "2i", 0.4845, 0.8612, 0.9323], ["O", "2i", 0.0272, 0.9068, 0.3141], ["O", "2i", 0.0706, 0.8363, 0.5651], ["O", "2i", 0.0941, 0.6321, 0.9745], ["O", "2i", 0.1352, 0.5575, 0.5918], ["O", "2i", 0.1693, 0.1648, 0.1925], ["O", "2i", 0.1941, 0.5978, 0.166], ["O", "2i", 0.2762, 0.3074, 0.6018], ["O", "2i", 0.3071, 0.4765, 0.8207], ["O", "2i", 0.3107, 0.7029, 0.3388], ["O", "2i", 0.323, 0.3546, 0.3422], ["O", "2i", 0.3278, 0.7919, 0.6912], ["O", "2i", 0.3743, 0.3525, 0.0763]], "relaxed_in": "r²SCAN+rVV10", "starting_structure": "a measured one from the Crystallography Open Database"}, "ground_state": {"method": "r²SCAN+rVV10", "program": "our DFT code", "energy_above_hull_meV_per_atom": 88, "band_gap_eV": 3.32, "magnetic_order_without_4f_moments": "none"}, "notes_on_the_results": {"notes": ["With 2% less and more volume (steps of 0.02 in ln V), and the shape and atoms relaxed, the pressure changes by +0.41 and −0.39 GPa, which is a bulk modulus of 20.0 GPa. Each 1% of volume changes a by 0.21%, b by 0.40% and c by 0.37%, and the angles too.", "The r²SCAN+rVV10 gap changes by +15 meV when squeezed and by −10 meV when stretched, so dE/d ln V is −0.63 eV and dE/dP is 31.6 meV per GPa.", "The least direct gap changes by +15 meV when squeezed and by −10 meV when stretched, so its dE/d ln V is −0.64 eV and its dE/dP is 32.1 meV per GPa.", "A slope of under 1 eV in the volume is within the method's error, so even its sign is unsure.", "The remaining notes are on the crystal's structure and ground state.", "Its volume ends 6% smaller than in the measured structure from which it began. The calculation leaves out thermal and zero-point expansion."]}, "run_times": {"this_property": ["Our DFT code, r²SCAN+rVV10 relaxation in a fixed cell, 11 runs (68 atoms, 60 k-points): from 34 s (1 step) to 2.1 min (9 steps) on 16 vCPUs (AMD EPYC), summing to 16 min.", "Our DFT code, r²SCAN+rVV10 single point with band energies, 3 runs (68 atoms, 16 k-points): from 21 s to 25 s (both of those: bands at 50 k-points) on 16 vCPUs (AMD EPYC), summing to 71 s.", "Together these used 4.5 vCPU-hours."]}}